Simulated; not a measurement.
{"film": "amorphous In–Ga–Zn oxide (In:Ga:Zn = 1:4:1)", "defect": "one added H", "method": "Plane-wave PAW DFT in VASP 6.6.1, with the potentials In_d, Ga_d_GW, Zn, O and H, at 450 eV, in a periodic amorphous cell of about 72 metal atoms, made self-consistent at the one k-point (¼, ¼, ¼). Each run begins with a rough one in PBEsol, which in a charged cell gives a BRMIX warning, as it starts from neutral atoms. Every run is a single point at a structure that r²SCAN relaxed in our DFT code, in a cell that a learned potential had quenched. A defect's structure is a minimum from a search about one site. It needn't be the lowest there, nor its charge the stable one. The cell has one defect for about 100 O, and a uniform background cancels any charge. Its O are matched to the perfect film's by the least movement, which also names any vacant site, and a distance from the defect is from the nearest of that site and its H. The O K edge is the absorption of X-rays by one O's 1s electron, in the dipole approximation, as the mean of three polarisations. The cell is made self-consistent, without spin, with a whole 1s electron or half of one taken from that O and from the cell, in the meta-GGA r²SCAN or LAK. With that density held, the empty levels are found at four special k-points. A line's energy is its level, plus the cost in total energy of the whole hole in the same functional, plus one constant for each method, which puts crystalline ZnO's highest peak at 537.6 eV, the median of seven published spectra, which span 1.1 eV. Lines are Gaussians, 1 eV wide at half height, and there are no vibrations or excitations of a second electron. Everything is for 528 to 548 eV. The edge is where the cross-section first reaches 0.25 Mb, the mean energy is weighted by it, and a peak is a maximum that stands out by 3% of the highest. An initial-state shift is the depth of r²SCAN's 1s level with no hole, less the mean in the perfect cell. For that, the levels of the half of the atoms that lie furthest from the defect are aligned with the perfect cell's. The O is the hydroxyl's, or at a vacancy the one within 4 Å whose level the vacancy changes most, up or down. It's compared with the O at the same site of the perfect film. A film's spectrum would be the mean over all its O. The initial-state shifts aren't corrected for the charged defect's periodic images or background. In, Ga and Zn count as bonded to O within 2.65, 2.35 and 2.5 Å, and to H within 2.45, 2.2 and 2.25, and H to O within 1.3.", "film's_making": "The film is modelled by 8 cubic, periodic and stoichiometric cells of 174 atoms, with no surface and no hydrogen of their own. A learned potential cooled each from a melt, at 10 K/ps from 1,900 to 700 K, at no pressure. r²SCAN relaxed the cells to zero pressure, though a cube keeps a shear stress of about 1 GPa, and aged them: it put a vacancy (neutral, and +2) or a proton at each O, or a hydride beside each metal atom, relaxed, undid that and relaxed again, and kept any form that was over 0.04 eV lower with no O–O or metal–metal bond. A wider search can still find lower ones. A sputtered or ALD film isn't made so, and its structure may differ.", "known_errors": "At three sites in r²SCAN with a whole hole, a 3×3×3 mesh in place of the four k-points changed the cross-section by 1% on average, and moved the edge and peaks by at most 0.1 eV, though a faint peak can come or go. No larger cell was tried, and no second code has repeated a spectrum.", "lab_check": "Six measured peaks of crystalline β-Ga₂O₃, In₂O₃ and Mg(OH)₂ were compared with our nearest ones. On the scale that we had fixed beforehand, from the highest peaks of ZnO and MgO, r²SCAN's with a whole hole were 1.0 eV off on average, or 30% of the peaks' spacing, which misses our bar of 15%. That matched different peaks of MgO, so after seeing the spectra we set the scale here on ZnO alone. On it the miss is 0.5 eV (15%) with a whole hole in either functional, which is no fresh test. Half a hole does as well on the oxides, but gives no separate first peak in the hydroxide. The heights weren't checked, and we found no measured spectrum of a film like these or of a defect.", "series": "O K edges: added H atoms in amorphous In–Ga–Zn oxide (In:Ga:Zn = 1:4:1)", "cell": {"name": "cell 5, site 85", "atoms_with_no_defect": "In12 Ga48 Zn12 O102", "side_Å": 12.86, "film's_density_g/cm³": 5.53}, "charge": "+1", "hydrogen_is": "a hydroxyl", "atoms_within_4_Å_of_the_defect_or_described_below,_by_their_numbers_in_this_cell,_xyz_in_Å": "H 174: 0.00 0.00 0.00; O 85: 0.15 -0.70 0.65; Ga 18: 2.05 -1.06 0.73; O 149: -2.48 -0.39 -0.56; O 118: 1.40 0.67 -2.17; O 114: 1.19 2.00 1.36; In 2: -1.80 -1.85 1.03; Ga 39: -2.45 1.43 -0.25; O 88: -1.30 2.03 -1.55; Ga 16: -0.35 1.84 2.30; O 83: 2.08 -2.02 -1.03; O 94: -2.05 1.85 1.47; In 4: 0.91 -1.39 -2.67; O 82: 3.15 0.47 0.11; Ga 34: 2.63 1.62 -1.23; O 169: -1.00 -2.16 -2.43; Ga 52: -2.47 -1.09 -2.27; O 100: 1.88 -2.80 1.45; O 78: 2.63 -0.47 2.54; O 157: -2.31 -0.81 2.76; O 134: -0.26 0.68 3.70; In 8: 0.16 3.50 -1.85", "O": "atom 85", "is": "a hydroxyl's O", "neighbours_(and_how_many_O_each_metal_has)": "Ga at 1.93 Å (5 O), In at 2.30 Å (6 O); H at 0.967 Å", "from_the_defect_Å": 0.97, "in_the_perfect_film": "Ga at 1.87 Å (5 O), Ga at 2.10 Å (5 O), In at 2.18 Å (6 O)", "moved_from_there_Å": 0.56, "initial-state_shift_in_r²SCAN_eV": 0.69, "of_which_the_change_from_the_perfect_film_eV": 1.22, "absorption_in_the_perfect_film": {"cross-section_in_Mb_at_every_0.5_eV_from_528_eV": {"r²SCAN, whole hole": "0.00 0.00 0.00 0.00 0.00 0.03 0.09 0.20 0.37 0.62 0.87 0.98 0.92 0.73 0.65 0.64 0.69 0.79 0.79 0.76 0.87 0.98 0.89 0.81 0.75 0.60 0.46 0.36 0.29 0.25 0.20 0.19 0.21 0.22 0.25 0.29 0.31 0.30 0.28 0.28 0.28", "r²SCAN, half a hole": "0.00 0.00 0.00 0.00 0.02 0.05 0.11 0.23 0.38 0.54 0.70 0.88 0.98 0.90 0.75 0.69 0.76 0.83 0.80 0.85 1.04 1.13 1.13 1.18 1.16 0.95 0.70 0.53 0.38 0.28 0.25 0.24 0.25 0.27 0.30 0.33 0.34 0.33 0.32 0.30 0.32", "LAK, whole hole": "0.00 0.00 0.00 0.00 0.01 0.03 0.10 0.21 0.37 0.63 0.87 0.96 0.89 0.71 0.65 0.65 0.69 0.78 0.76 0.72 0.81 0.91 0.85 0.78 0.74 0.62 0.47 0.37 0.31 0.25 0.20 0.18 0.20 0.23 0.26 0.29 0.30 0.29 0.27 0.27 0.27"}, "peaks_in_eV_(and_Mb)": {"r²SCAN, whole hole": "533.6 (0.99), 536.7 (0.81), 538.5 (0.98)", "r²SCAN, half a hole": "534.0 (0.98), 536.5 (0.83), 539.7 (1.19)", "LAK, whole hole": "533.5 (0.96), 536.7 (0.79), 538.5 (0.92), 546.0 (0.30)"}, "edge_eV": {"r²SCAN, whole hole": 531.66, "r²SCAN, half a hole": 531.56, "LAK, whole hole": 531.64}, "mean_energy_eV": {"r²SCAN, whole hole": 538.05, "r²SCAN, half a hole": 538.36, "LAK, whole hole": 538.04}}, "absorption_with_the_defect": {"cross-section_in_Mb_at_every_0.5_eV_from_528_eV": {"r²SCAN, whole hole": "0.00 0.00 0.00 0.00 0.00 0.00 0.00 0.00 0.01 0.05 0.12 0.23 0.50 1.09 1.61 1.51 1.23 1.01 0.75 0.64 0.70 0.77 0.71 0.67 0.72 0.70 0.63 0.62 0.58 0.50 0.43 0.36 0.30 0.27 0.27 0.36 0.46 0.45 0.43 0.42 0.41", "r²SCAN, half a hole": "0.00 0.00 0.00 0.00 0.00 0.00 0.00 0.00 0.01 0.04 0.08 0.15 0.28 0.49 0.74 1.01 1.24 1.30 1.06 0.90 0.93 0.93 0.85 0.90 0.98 0.89 0.82 0.82 0.77 0.69 0.61 0.48 0.37 0.30 0.31 0.42 0.51 0.54 0.54 0.48 0.47", "LAK, whole hole": "0.00 0.00 0.00 0.00 0.00 0.00 0.00 0.00 0.01 0.06 0.16 0.28 0.53 1.12 1.64 1.47 1.18 0.98 0.76 0.62 0.63 0.71 0.70 0.64 0.66 0.67 0.61 0.60 0.60 0.51 0.44 0.38 0.32 0.29 0.28 0.34 0.44 0.44 0.40 0.40 0.40"}, "peaks_in_eV_(and_Mb)": {"r²SCAN, whole hole": "535.1 (1.64), 538.5 (0.77), 540.2 (0.73), 546.1 (0.47)", "r²SCAN, half a hole": "536.3 (1.32), 538.2 (0.95), 540.0 (0.98), 546.7 (0.55)", "LAK, whole hole": "535.1 (1.65), 538.7 (0.72), 546.2 (0.45)"}, "edge_eV": {"r²SCAN, whole hole": 533.55, "r²SCAN, half a hole": 533.89, "LAK, whole hole": 533.41}, "mean_energy_eV": {"r²SCAN, whole hole": 539.16, "r²SCAN, half a hole": 539.9, "LAK, whole hole": 539.11}}, "change_from_the_perfect_film_eV": {"edge": {"r²SCAN, whole hole": 1.88, "r²SCAN, half a hole": 2.34, "LAK, whole hole": 1.77}, "mean energy": {"r²SCAN, whole hole": 1.11, "r²SCAN, half a hole": 1.54, "LAK, whole hole": 1.07}}, "run_times": ["r²SCAN ground state, with core levels and field gradients, in VASP, 2 runs (174 to 175 atoms): 490 to 741 s each on 16 vCPUs (Intel Xeon).", "r²SCAN single point with a core hole, and its absorption at that density, in VASP, 2 runs (174 to 175 atoms): 1,746 to 2,643 s each on 16 vCPUs (AMD EPYC).", "r²SCAN single point with half a core hole, and its absorption at that density, in VASP, 2 runs (174 to 175 atoms): 1,923 to 3,265 s each on 16 vCPUs (Intel Xeon).", "LAK single point with a core hole, and its absorption at that density, in VASP, 2 runs (174 to 175 atoms): 2,829 to 2,832 s each on 16 vCPUs (AMD EPYC).", "LAK ground state, with core levels and field gradients, in VASP, 2 runs (174 to 175 atoms): 801 to 844 s each on 16 vCPUs (AMD EPYC, Intel Xeon)."]}